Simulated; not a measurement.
{"formula": "Ni5Si2", "space_group": "Cccm", "property": "orbital make-up of the electronic states", "method": {"name": "r²SCAN, with Löwdin's projections of the states", "program": "our DFT code", "known_error": "In our tests on 61 crystals, our DFT code and VASP agreed within 0.05 eV on a centre and 1 point on a share nine times in ten, but another choice of orbitals often changes a share by 10 to 60% of itself, and typically moves a centre by 0.1 eV, or by 0.3 for an early metal's d and 0.7 for a metal's p."}, "notes": ["Our DFT code projects the states on free atoms' orbitals, made orthogonal by Löwdin's method, and our own script averages over energy, so counts and shares are approximate.", "A shell's centre is the mean energy of the middle 80% of its filled states, over all its element's atoms, and its marks are the means around their 10% and 90% points. Its count includes its share of the bonds, so a formally empty shell has one too.", "Energies are from the Fermi level, and states are counted down to −12 eV, or −17 for Si 3p. A shell may have gaps between its marks, so its centre is a mean and needn't be a level. Weight in a distant band can pull a mark far out, and the centre too.", "Densities of states are of both spins, and are converged to about 5%, except beside narrow peaks and in dips. Those at the Fermi level are averaged over about 0.1 eV, so beside a steep edge they take in its tail.", "The rest of the states lies in shells that aren't named, such as most elements' outer s, or in no orbital, as between the atoms. Most metals' empty p shells aren't projected on, so their neighbours' counts and shares take in part of that weight."], "structure": {"cell": {"a": 5.655, "b": 11.014, "c": 4.868}, "sites": [["Ni", "4a", 0, 0, 0.25], ["Ni", "8h", 0, 0.2291, 0.25], ["Ni", "8l", 0.1609, 0.4068, 0], ["Si", "8l", 0.2336, 0.617, 0]], "relaxed_in": "r²SCAN", "starting_structure": "a calculated one from the Alexandria database"}, "values": {"filled_shells": {"Ni 3d": {"electrons_per_atom": 8.9, "centre_eV": -2.2, "lower_mark_eV": -4.3, "upper_mark_eV": -0.7}, "Si 3p": {"electrons_per_atom": 3.1, "centre_eV": -4.94, "lower_mark_eV": -7.6, "upper_mark_eV": -2.2}}, "states_at_the_fermi_level_per_eV_per_atom": 0.49, "mean_states_per_eV_per_atom_in_ranges_from_the_fermi_level": {"−1.5 to 0 eV": 1.45, "−0.3 to 0 eV": 0.66, "0 to 0.3 eV": 0.35, "0 to 1.5 eV": 0.39}, "shares_at_the_fermi_level_percent": {"Ni 3d": 77, "Si 3p": 14, "the rest": 9}, "states_at_the_fermi_level_per_eV_per_atom_of_its_element": {"Ni 3d": 0.53, "Si 3p": 0.23}}, "ground_state": {"method": "r²SCAN", "program": "our DFT code", "energy_above_hull_meV_per_atom": 45, "magnetic_order": "none"}, "notes_on_the_results": {"notes": ["Within 1.5 eV of the Fermi level the density of states, per eV and atom and averaged over about 0.1 eV, is highest (2.40) at the lower end of that range. Within 1.5 eV of the Fermi level it is lowest (0.33) at the upper end of that range.", "The remaining notes are on the crystal's structure and ground state.", "Another structure of this formula, one built by analogy with a form of Ni₅Ge₂, in space group P6_3cm, lies 40 meV per atom below the crystal."]}, "run_times": {"this_property": ["Our DFT code, r²SCAN single point with density of states (14 atoms, 7×7×7 k-mesh, 2,366-point k-mesh for the density of states): 44 s on 16 vCPUs (AMD EPYC)."]}}